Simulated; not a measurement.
{"material": "amorphous SiO₂/largely crystalline HfO₂ with an oxide layer of 75% B and 25% Ce", "family": "dipole layers between amorphous silica and largely crystalline hafnia", "design": {"dopant": "B", "codopant": "Ce", "share": 25}, "added_cations_1e14_per_cm2": {"B": 5.44, "Ce": 1.81}, "method": "Learned potentials made this structure. NEP89 quenched the two films, and PET-MAD relaxed them, and then, with every mass set to 25 u, melted the middle of the stack at 5000 K, held it at 3200 K for 4.5 ps, cooled it to 1400 K in 9 ps and then to 100 K, and relaxed it. r²SCAN at 500 eV (PAW, Γ point, dipole correction) then relaxed it for up to 12 steps, towards 0.12 eV/Å. Atoms tagged 0 stayed where the potentials put them, and those tagged 2 moved as one body. The undoped stacks' and crystalline oxides' values were calculated beforehand in the DFT code, with the same PAW files. A threshold shift is the vacuum step of a blank, which is the same stack with a layer of HfO₂, less this stack's.", "check_against_measurements": "This method missed its check: for six elements, differences between mean shifts were 0.32 V off, where 0.25 was allowed and predicting no change gives 0.44. That supports a large change's direction, and not its size. The other quantities are unchecked. No measured shift was compared for B. No measured shift was compared for Ce.", "limits": "There is no silicon channel, gate metal or fixed charge, and the layer was put at the interface by hand. The potentials have no explicit long-range electrostatics. PET-MAD's energies favour large dipoles more than r²SCAN's do, so it probably exaggerates differences between layers. The slab's free faces can set its gap. The melt's height is fixed by an assumed volume for each oxide, which the added thickness mostly repeats.", "note": "This is one small glass. Its step scatters from glass to glass by 0.6 to 1.2 V, depending on the layer, so only the mean of many is a prediction. A state's shares are as the DFT code divides it among the atoms, and another division would give other shares.", "zero_of_the_shifts": "The blank only adds HfO₂ to HfO₂, which should shift nothing, yet its vacuum step lies 0.26 ± 0.05 V from that of the stack with no layer, for an unknown cause. So the zero of these shifts is unsure by about that much, and those from the blank were mostly more negative than the measured ones.", "threshold_shift_of_all_cells_V": {"mean": -0.508, "standard_error": 0.073, "cells": 122, "mean_from_the_stack_with_no_layer": -0.241}, "r2SCAN": {"vacuum_step_hafnia_less_silica_eV": -1.233, "slab_gap_eV": 1.988, "highest_filled_state_shares": {"O": 0.94, "Si": 0.01, "Hf": 0.03, "B": 0.01, "Ce": 0.01}, "lowest_empty_state_shares": {"O": 0.04, "Si": 0.0, "Hf": 0.0, "B": 0.0, "Ce": 0.96}, "threshold_shift_V": -0.621, "largest_force_left_eV_per_angstrom": 0.092, "dopants": {"B": {"effective_coordination_number": 2.95, "oxygen_bond_angstrom": 1.368, "share_of_its_oxygens_on_Si": 0.18, "share_of_its_oxygens_on_Hf": 0.76}, "Ce": {"effective_coordination_number": 3.89, "oxygen_bond_angstrom": 2.142, "share_of_its_oxygens_on_Si": 0.25, "share_of_its_oxygens_on_Hf": 0.62}}, "Si_O_Si_bridges": 43, "oxygens_on_one_Si": 10, "O_O_bonds": 0}, "structure_from_the_learned_potentials": {"cell_angstrom": [10.5, 10.5, 29.0], "elements": "O O O O O O O O O O Si O O Si O Si O Si Si Si O O Si O Si Si O O O O O O O O O Si Si Si Si O O O O Si Si Si Si O O O O O O Si O Si Si Si O Si Si O O O Si O O O O O O O Hf O O Hf O O O Hf Hf O Hf O Hf Hf Hf Hf O Hf O O Hf O O O Hf Hf Hf O O O O O O O O O O O O Hf Hf O Hf Hf O O O Hf O O Hf O O O O O Hf O O O O O O Hf O O Hf O O O O Hf O B O O O O B O Ce O O O B B O O B O O B Ce", "tags": "000000101001100110010111001110000001011111110011010100101011101010111111111211222211112211212122112222211112221211221211111121212122122122112222111111111111111111111", "positions_angstrom": [[5.554, 1.892, 6.399], [6.562, 4.452, 5.891], [10.26, 9.547, 7.836], [0.335, 1.472, 8.955], [4.855, 10.169, 7.764], [3.696, 0.195, 5.423], [0.445, 4.126, 9.942], [0.95, 10.071, 5.51], [0.963, 9.17, 13.305], [6.982, 8.707, 7.864], [5.445, 3.518, 6.693], [4.3, 7.687, 13.869], [4.374, 0.718, 11.451], [2.313, 3.588, 6.327], [0.058, 5.784, 8.102], [4.254, 6.425, 9.746], [6.312, 6.87, 12.34], [0.138, 5.9, 6.488], [1.889, 1.726, 8.559], [4.721, 6.699, 12.666], [4.656, 7.613, 8.669], [2.693, 5.806, 9.309], [1.2, 9.244, 14.952], [8.102, 4.104, 9.934], [2.177, 0.62, 5.883], [10.296, 10.442, 9.165], [9.565, 4.836, 11.967], [1.731, 0.882, 12.137], [9.309, 2.357, 11.246], [8.821, 9.131, 5.806], [3.919, 3.954, 6.235], [5.776, 3.847, 8.283], [0.394, 7.495, 6.138], [2.238, 0.575, 7.491], [6.264, 9.827, 5.623], [5.777, 10.456, 11.439], [7.304, 8.705, 6.251], [3.036, 1.599, 11.474], [1.031, 5.604, 9.443], [0.95, 6.37, 13.1], [8.791, 0.185, 9.737], [5.582, 3.08, 13.881], [3.978, 6.992, 11.24], [4.082, 3.651, 13.567], [7.601, 5.665, 6.333], [6.919, 4.729, 9.087], [8.639, 0.883, 11.198], [5.808, 9.649, 12.807], [7.612, 5.646, 7.956], [5.684, 5.566, 9.893], [9.173, 5.46, 5.887], [9.55, 0.101, 12.294], [2.057, 3.175, 7.874], [10.387, 9.056, 6.294], [0.63, 9.758, 10.442], [5.102, 0.3, 6.279], [7.613, 6.916, 13.288], [5.566, 8.991, 8.629], [4.316, 5.212, 13.165], [0.619, 10.192, 12.063], [9.529, 3.837, 10.698], [7.103, 7.134, 5.796], [7.737, 5.442, 13.923], [1.957, 2.213, 5.461], [10.226, 6.327, 12.027], [1.336, 4.87, 5.977], [5.869, 9.517, 10.123], [8.988, 7.284, 12.456], [3.364, 2.969, 12.253], [0.427, 6.629, 10.585], [2.763, 1.793, 9.89], [7.06, 0.992, 11.506], [2.445, 1.464, 15.868], [0.34, 8.097, 15.793], [4.456, 4.374, 19.607], [1.391, 7.128, 22.045], [8.308, 6.733, 19.904], [3.056, 3.508, 14.833], [8.391, 5.763, 23.52], [10.142, 4.463, 23.149], [4.894, 1.879, 22.048], [4.894, 5.76, 23.517], [6.638, 0.546, 19.47], [1.181, 9.563, 19.293], [6.196, 5.323, 19.618], [10.215, 5.955, 19.236], [6.64, 9.712, 23.147], [6.644, 4.467, 23.148], [9.558, 4.244, 18.651], [10.268, 0.408, 19.442], [6.64, 8.24, 21.755], [0.928, 0.234, 15.445], [1.39, 1.878, 22.049], [7.748, 8.794, 16.643], [1.39, 8.568, 23.57], [8.389, 0.51, 23.524], [7.665, 8.209, 18.502], [8.602, 2.683, 17.809], [10.139, 9.714, 23.148], [3.142, 2.989, 21.763], [10.142, 2.99, 21.761], [8.388, 8.569, 23.567], [4.895, 3.32, 23.574], [6.844, 6.172, 17.755], [1.941, 4.476, 18.805], [4.952, 6.888, 19.92], [8.333, 1.82, 19.848], [4.888, 0.51, 23.52], [10.142, 8.239, 21.758], [3.141, 8.241, 21.758], [3.154, 2.895, 17.255], [8.391, 7.128, 22.042], [3.152, 6.116, 19.178], [8.011, 4.396, 16.385], [4.89, 7.128, 22.043], [3.142, 4.463, 23.15], [1.509, 1.767, 19.92], [1.392, 5.759, 23.518], [0.827, 2.911, 16.002], [2.103, 4.559, 16.546], [9.671, 7.52, 17.895], [0.868, 6.206, 17.283], [3.755, 7.316, 16.057], [3.088, 0.45, 17.57], [8.392, 3.32, 23.574], [5.95, 9.279, 18.974], [10.139, 5.711, 21.562], [7.971, 1.851, 15.792], [8.392, 1.877, 22.049], [0.492, 4.88, 14.93], [1.391, 3.317, 23.577], [3.134, 0.462, 21.563], [8.504, 9.77, 19.381], [3.141, 5.712, 21.563], [10.137, 0.461, 21.564], [3.133, 2.794, 19.198], [4.891, 8.568, 23.571], [6.638, 0.462, 21.563], [4.786, 9.765, 14.462], [4.816, 1.558, 19.86], [1.388, 0.509, 23.522], [6.643, 5.712, 21.56], [6.644, 2.99, 21.76], [3.14, 9.715, 23.148], [7.418, 7.983, 14.481], [0.164, 3.496, 14.947], [10.028, 1.369, 17.8], [5.541, 8.28, 15.967], [3.764, 5.61, 17.169], [3.596, 0.798, 14.434], [6.934, 1.066, 16.25], [1.428, 6.86, 19.962], [3.222, 9.764, 19.192], [9.791, 2.961, 14.122], [6.85, 3.922, 18.316], [3.272, 7.902, 17.993], [1.266, 5.842, 14.289], [6.934, 8.333, 15.698], [2.353, 6.152, 15.051], [6.117, 0.34, 15.495], [0.14, 7.336, 16.92], [6.845, 1.249, 17.628], [2.774, 8.945, 15.37], [7.244, 4.894, 17.365], [7.673, 3.404, 14.212]]}, "structure_after_r2SCAN": {"cell_angstrom": [10.5, 10.5, 29.0], "elements": "O O O O O O O O O O Si O O Si O Si O Si Si Si O O Si O Si Si O O O O O O O O O Si Si Si Si O O O O Si Si Si Si O O O O O O Si O Si Si Si O Si Si O O O Si O O O O O O O Hf O O Hf O O O Hf Hf O Hf O Hf Hf Hf Hf O Hf O O Hf O O O Hf Hf Hf O O O O O O O O O O O O Hf Hf O Hf Hf O O O Hf O O Hf O O O O O Hf O O O O O O Hf O O Hf O O O O Hf O B O O O O B O Ce O O O B B O O B O O B Ce", "tags": "000000101001100110010111001110000001011111110011010100101011101010111111111211222211112211212122112222211112221211221211111121212122122122112222111111111111111111111", "positions_angstrom": [[5.554, 1.892, 6.399], [6.562, 4.452, 5.891], [10.26, 9.547, 7.836], [0.335, 1.472, 8.955], [4.855, 10.169, 7.764], [3.696, 0.195, 5.423], [0.451, 4.114, 9.93], [0.95, 10.071, 5.51], [1.041, 9.088, 13.23], [6.982, 8.707, 7.864], [5.445, 3.518, 6.693], [4.452, 7.572, 13.845], [4.427, 0.708, 11.38], [2.313, 3.588, 6.327], [0.058, 5.784, 8.102], [4.256, 6.415, 9.729], [6.406, 6.841, 12.222], [0.138, 5.9, 6.488], [1.889, 1.726, 8.559], [4.829, 6.632, 12.593], [4.656, 7.613, 8.669], [2.707, 5.789, 9.289], [1.3, 9.111, 14.878], [8.097, 4.089, 9.934], [2.177, 0.62, 5.883], [10.296, 10.442, 9.165], [9.566, 4.834, 11.951], [1.789, 0.846, 12.124], [9.315, 2.358, 11.253], [8.821, 9.131, 5.806], [3.919, 3.954, 6.235], [5.776, 3.847, 8.283], [0.394, 7.495, 6.138], [2.238, 0.575, 7.491], [6.264, 9.827, 5.623], [5.822, 10.446, 11.406], [7.304, 8.705, 6.251], [3.081, 1.565, 11.441], [1.047, 5.587, 9.424], [1.006, 6.312, 13.064], [8.801, 0.177, 9.751], [5.712, 2.997, 13.759], [3.998, 6.974, 11.23], [4.212, 3.581, 13.48], [7.601, 5.665, 6.333], [6.919, 4.729, 9.087], [8.679, 0.868, 11.215], [5.819, 9.574, 12.723], [7.612, 5.646, 7.956], [5.683, 5.56, 9.883], [9.173, 5.46, 5.887], [9.613, 0.091, 12.293], [2.057, 3.175, 7.874], [10.387, 9.056, 6.294], [0.656, 9.748, 10.416], [5.102, 0.3, 6.279], [7.668, 6.928, 13.227], [5.566, 8.991, 8.629], [4.47, 5.132, 13.069], [0.674, 10.159, 12.037], [9.535, 3.831, 10.683], [7.103, 7.134, 5.796], [7.751, 5.482, 13.929], [1.957, 2.213, 5.461], [10.273, 6.31, 12.007], [1.336, 4.87, 5.977], [5.933, 9.515, 10.097], [9.058, 7.292, 12.425], [3.428, 2.941, 12.193], [0.461, 6.612, 10.566], [2.778, 1.783, 9.871], [7.105, 0.971, 11.539], [2.55, 1.326, 15.787], [0.458, 7.943, 15.704], [4.658, 4.152, 19.457], [1.588, 6.89, 21.914], [8.48, 6.484, 19.785], [3.2, 3.425, 14.747], [8.587, 5.524, 23.39], [10.338, 4.225, 23.019], [5.09, 1.641, 21.917], [5.09, 5.522, 23.386], [6.844, 0.355, 19.334], [1.331, 9.361, 19.148], [6.4, 5.097, 19.489], [10.419, 5.741, 19.12], [6.836, 9.474, 23.016], [6.84, 4.228, 23.017], [9.797, 4.035, 18.501], [10.425, 0.214, 19.307], [6.836, 8.001, 21.624], [1.033, 0.096, 15.381], [1.587, 1.639, 21.918], [7.907, 8.632, 16.572], [1.586, 8.33, 23.439], [8.586, 0.272, 23.394], [7.815, 7.997, 18.409], [8.823, 2.502, 17.633], [10.336, 9.476, 23.017], [3.338, 2.751, 21.633], [10.338, 2.751, 21.631], [8.584, 8.331, 23.436], [5.091, 3.081, 23.444], [7.02, 5.986, 17.627], [2.124, 4.293, 18.705], [5.171, 6.666, 19.786], [8.551, 1.616, 19.716], [5.084, 0.272, 23.389], [10.338, 8.001, 21.627], [3.338, 8.002, 21.627], [3.312, 2.756, 17.125], [8.587, 6.889, 21.912], [3.349, 5.918, 19.066], [8.264, 4.285, 16.248], [5.087, 6.89, 21.912], [3.339, 4.225, 23.019], [1.699, 1.541, 19.788], [1.588, 5.52, 23.388], [0.941, 2.782, 15.889], [2.264, 4.422, 16.432], [9.814, 7.31, 17.794], [1.066, 6.07, 17.19], [3.891, 7.186, 15.974], [3.231, 0.333, 17.48], [8.588, 3.082, 23.444], [6.118, 9.099, 18.877], [10.335, 5.472, 21.432], [8.079, 1.782, 15.628], [8.588, 1.639, 21.919], [0.628, 4.774, 14.858], [1.587, 3.079, 23.447], [3.33, 0.223, 21.433], [8.68, 9.559, 19.268], [3.338, 5.474, 21.433], [10.333, 0.223, 21.434], [3.317, 2.593, 19.058], [5.087, 8.33, 23.44], [6.835, 0.224, 21.433], [4.896, 9.65, 14.414], [5.004, 1.337, 19.726], [1.584, 0.271, 23.391], [6.839, 5.474, 21.429], [6.84, 2.752, 21.63], [3.336, 9.477, 23.017], [7.434, 8.053, 14.355], [0.293, 3.397, 14.843], [10.198, 1.138, 17.642], [5.658, 8.178, 15.96], [3.928, 5.458, 17.048], [3.712, 0.684, 14.365], [7.105, 0.941, 16.106], [1.626, 6.667, 19.845], [3.368, 9.596, 19.1], [9.917, 2.899, 14.0], [7.087, 3.732, 18.162], [3.44, 7.736, 17.926], [1.377, 5.754, 14.221], [7.031, 8.276, 15.637], [2.491, 6.04, 14.943], [6.281, 0.196, 15.379], [0.291, 7.172, 16.829], [7.081, 1.05, 17.493], [2.874, 8.81, 15.298], [7.47, 4.732, 17.23], [7.806, 3.4, 14.073]]}, "run_times": ["melt and quench of 2 cells with the learned potential PET-MAD, 64 runs (165 atoms): 2,127 to 4,550 s each on 4 vCPUs (AMD EPYC, Intel Xeon).", "r²SCAN relaxation, 126 runs (165 atoms): 375 to 9,217 s each on 16 vCPUs (AMD EPYC, Intel Xeon).", "HSE06 single point, 3 runs (165 atoms): 893 to 955 s each on 16 vCPUs (Intel Xeon).", "r²SCAN relaxation, with no result as it passed its time limit: 21,604 s on 16 vCPUs (Intel Xeon)."]}